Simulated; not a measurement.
{"material": "TiSi on AlSb(110)", "family": "semiconductors under one contact", "design": {"semiconductor": "AlSb", "face": "(110)", "contact": "TiSi"}, "name": "TiSi on AlSb(110)", "semiconductor": "AlSb", "semiconductor_face": "(110)", "contact": "TiSi", "contact_structure": "FeB type", "contact_space_group": "Pnma", "spin": "none, so any magnetic order is left out", "terminating_element": null, "segregated_element": null, "method": "Periodic cells of alternating semiconductor and contact, each with two interfaces and its own orientation of the contact, which takes the strain. The learned potential PET-MAD chose each cell's endings and arrangement. Our DFT code then relaxed all but the semiconductor's middle in r²SCAN (PAW, 480 eV). A barrier joins r²SCAN's Fermi level to the bulk's HSE06 band edges through the electrostatic potential in that middle, with spin–orbit coupling in the valence edge. It and the interface energy are means of the cell's two interfaces. The interface energy is against the bulk semiconductor and the strained contact, whose strain energy is the learned potential's, at the chemical potentials given, which are in the middle of any range that is left free, and against the pure element for any added atoms. That with no reservoir has each cell at the potentials that favour it least, of those that the two crystals allow. A relaxation has settled once its forces are under 0.12 eV/Å and the next step promises under 0.03 eV, or once they are under 0.35 eV/Å and two steps have gained under 0.03 eV.", "check_against_measurements": {"summary": "The calculated electron barriers were compared with 84 published values, for cleanly laid metals and a few silicides on 16 semiconductors, and their difference between two semiconductors under one contact was 0.42 eV off (root mean square), or 0.38 eV without two partly finished cases. Diamond, SiC, GaN and ZnO were then set aside, as their barriers had been 0.6 to 1.2 eV off in separate checks of changing the contact, and on the other eleven it was 0.30 eV off, against 0.58 eV for predicting none, with barriers that were 0.16 eV too low on average, and nearly 0.4 eV on ZnS, ZnTe and CdTe. The difference between two contacts on one III–V crystal was worse than predicting none, and so was that between two nitrides or other such compounds on Si or Ge. On Ge, counting a later comparison, six of the seven contacts that were calculated under 0.35 eV measure 0.49 to 0.60. The ordered alloys, InAs, GaSb, AlSb, AlP, BP, BAs, BeTe, CdSe, the polar faces of CdS, compound contacts on any of these but Si and Ge, hole barriers, interface energies and the effect of changing the face are unchecked.", "properties": {"electron barrier": {"bar": "missed, with an error in a change of 0.42 eV, against a bar of 0.40 and 1.50 for predicting no change, once two partly finished cases are counted", "least_change_taken_as_resolved": "0.45 eV"}}, "failed": {"a barrier's change between two contacts on one III–V crystal": "an error in a change of 0.22 eV, against a bar of 0.40 and 0.17 for predicting no change", "a barrier's change between two nitrides or other such compounds on Si or Ge": "an error in a change of 0.36 eV, against a bar of 0.40 and 0.26 for predicting no change"}}, "notes": ["every interface is clean and at 0 K; the search lets the outer 3 to 4 Å of each crystal mix, which for a reactive metal can take up most or all of the contact, as that may be only 11 Å thick", "the search is short and can miss the lowest arrangement, and the barriers have no image lowering or band bending", "the k-mesh is shifted to leave out the zone's centre, so states at a band's very edge aren't sampled; a negative barrier means that the Fermi level lies in the band, and its size is rough", "VASP supplied the band edges' small steps from the k-mesh to the true extrema, and the spin–orbit shift"], "caution": "Some of these results are doubtful; see the notes after them.", "electron_barrier_eV": 0.86, "hole_barrier_eV": 0.71, "hse06_band_gap_eV": 1.57, "interface_energy_J_per_m2": 1.23, "interface_energy_with_no_reservoir_J_per_m2": 1.89, "values_are": "means over the cells", "cells_without_a_result": 0, "barrier_standard_error_eV": 0.1, "barrier_standard_error_is": "from the 0.14 eV by which such a contact's cells usually scatter", "chemical_potentials_against_the_elements_eV": {"Al": -0.27, "Sb": -0.27, "Ti": -0.8, "Si": -0.8}, "cells": [{"contact_face": "(011)", "contact_strains_percent": [0.8, 0.1], "area_angstrom2": 81.0, "formula": "Al43Sb45Si32Ti40", "electron_barrier_eV": 0.85, "hole_barrier_eV": 0.72, "interface_energy_J_per_m2": 1.18, "k_mesh": [4, 2, 1], "largest_force_eV_per_angstrom": 0.065, "relaxation_settled": true, "thickest_mixed_layer_angstrom": 0.0, "contact_atoms": 72, "contact_atoms_over_3.6_angstrom_from_the_semiconductors": 48, "structure_from_the_learned_potential": {"lattice_angstrom": [[0.0, 6.18, 0.0], [-13.11, 0.0, 0.0], [-4.156, -1.436, 44.546]], "species": ["Ti", "Ti", "Ti", "Ti", "Si", "Si", "Si", "Si", "Si", "Si", "Si", "Si", "Ti", "Ti", "Ti", "Ti", "Ti", "Ti", "Ti", "Ti", "Al", "Al", "Sb", "Sb", "Al", "Al", "Sb", "Sb", "Sb", "Al", "Al", "Al", "Sb", "Sb", "Sb", "Al", "Sb", "Sb", "Al", "Al", "Al", "Al", "Sb", "Sb", "Al", "Sb", "Al", "Al", "Al", "Sb", "Sb", "Sb", "Al", "Al", "Al", "Sb", "Sb", "Sb", "Al", "Al", "Al", "Sb", "Sb", "Sb", "Al", "Al", "Al", "Sb", "Sb", "Sb", "Al", "Al", "Al", "Sb", "Sb", "Sb", "Al", "Al", "Al", "Sb", "Sb", "Sb", "Al", "Sb", "Sb", "Al", "Al", "Sb", "Al", "Sb", "Al", "Sb", "Sb", "Al", "Sb", "Al", "Al", "Al", "Sb", "Sb", "Sb", "Sb", "Sb", "Al", "Sb", "Al", "Sb", "Al", "Ti", "Ti", "Ti", "Ti", "Ti", "Ti", "Ti", "Ti", "Si", "Si", "Si", "Si", "Si", "Si", "Si", "Si", "Ti", "Ti", "Ti", "Ti", "Ti", "Ti", "Ti", "Ti", "Si", "Si", "Si", "Si", "Si", "Si", "Si", "Si", "Ti", "Ti", "Ti", "Ti", "Ti", "Ti", "Ti", "Ti", "Si", "Si", "Si", "Si", "Si", "Si", "Si", "Si", "Ti", "Ti", "Ti", "Ti"], "cartesian_positions_angstrom": [[-2.918, 4.303, -18.887], [-9.481, 4.317, -18.865], [-10.424, 1.254, -18.867], [-3.867, 1.25, -18.867], [-1.471, 0.126, -18.094], [-11.916, 3.207, -18.095], [-5.354, 3.211, -18.085], [-8.041, 0.12, -18.042], [-4.791, 5.438, -17.509], [-11.373, 5.44, -17.509], [-1.96, 2.348, -17.416], [-8.539, 2.382, -17.396], [-0.619, 4.358, -16.711], [-6.197, 1.221, -16.678], [-12.752, 1.218, -16.672], [-7.104, 4.363, -16.595], [-3.063, 0.331, -16.118], [-3.779, 3.422, -16.123], [-9.687, 0.347, -16.09], [-10.399, 3.448, -16.083], [-8.16, 2.118, -14.847], [-1.479, 2.117, -14.748], [-12.112, 5.267, -14.573], [-5.282, 5.406, -14.552], [-5.561, 2.478, -14.384], [-11.673, 1.887, -14.318], [-2.072, 4.752, -14.223], [-8.674, 4.737, -14.216], [-2.117, 1.461, -12.078], [-13.101, 6.004, -12.013], [-4.433, 0.05, -12.037], [-8.731, 0.064, -11.976], [-6.573, 1.7, -11.984], [-10.986, 1.473, -11.789], [-4.334, 4.621, -9.895], [-2.184, 3.013, -9.898], [-0.023, 4.545, -9.807], [-8.715, 4.684, -9.798], [-6.547, 3.163, -9.77], [-10.899, 3.139, -9.746], [-4.353, 6.154, -7.672], [-0.018, 6.175, -7.659], [-2.197, 1.542, -7.661], [-6.529, 1.54, -7.65], [-8.731, 0.031, -7.611], [-10.925, 1.533, -7.623], [-10.925, 3.09, -5.463], [-6.555, 3.09, -5.463], [-2.185, 3.09, -5.463], [-13.11, 4.635, -5.463], [-8.74, 4.635, -5.463], [-4.37, 4.635, -5.463], [-8.74, 0.0, -3.278], [-4.37, 0.0, -3.278], [-13.11, 0.0, -3.278], [-10.925, 1.545, -3.278], [-6.555, 1.545, -3.278], [-2.185, 1.545, -3.278], [-6.555, 3.09, -1.092], [-2.185, 3.09, -1.092], [-10.925, 3.09, -1.092], [-8.74, 4.635, -1.092], [-4.37, 4.635, -1.092], [0.0, 4.635, -1.092], [-4.37, 0.0, 1.092], [-13.11, 0.0, 1.092], [-8.74, 0.0, 1.092], [-6.555, 1.545, 1.092], [-2.185, 1.545, 1.092], [-10.925, 1.545, 1.092], [-2.185, 3.09, 3.278], [-10.925, 3.09, 3.278], [-6.555, 3.09, 3.278], [-4.37, 4.635, 3.278], [0.0, 4.635, 3.278], [-8.74, 4.635, 3.278], [-13.11, 0.0, 5.463], [-8.74, 0.0, 5.463], [-4.37, 0.0, 5.463], [-2.185, 1.545, 5.463], [-10.925, 1.545, 5.463], [-6.555, 1.545, 5.463], [-2.173, 3.131, 7.6], [-4.395, 4.613, 7.625], [-13.086, 4.625, 7.65], [-10.916, 3.068, 7.656], [-6.593, 3.075, 7.66], [-8.75, 4.646, 7.677], [-4.326, 0.099, 9.694], [-2.128, 1.558, 9.753], [-0.013, 6.157, 9.826], [-10.949, 1.496, 9.846], [-6.571, 1.518, 9.873], [-8.763, 6.15, 9.896], [-4.273, 4.604, 11.72], [-11.158, 3.134, 11.928], [-2.103, 3.04, 11.943], [-6.518, 3.181, 11.966], [-8.835, 4.518, 12.036], [-0.098, 4.792, 12.105], [-3.359, 5.486, 14.338], [-11.945, 2.127, 14.382], [-5.745, 2.388, 14.428], [-9.154, 5.324, 14.543], [-2.146, 1.991, 14.543], [-12.651, 4.828, 14.923], [-8.773, 1.808, 14.931], [-6.355, 4.91, 15.179], [-3.849, 3.616, 16.258], [-4.764, 0.659, 16.285], [-11.162, 0.428, 16.32], [-10.397, 3.68, 16.33], [-1.501, 5.777, 16.778], [-0.527, 2.638, 16.782], [-7.084, 2.718, 16.993], [-8.074, 5.812, 16.998], [-12.3, 4.634, 17.599], [-5.675, 4.713, 17.62], [-2.875, 1.575, 17.63], [-9.473, 1.604, 17.713], [-12.805, 0.701, 18.242], [-2.313, 3.811, 18.246], [-6.224, 0.744, 18.328], [-8.91, 3.819, 18.35], [-4.748, 2.725, 19.062], [-11.345, 2.701, 19.067], [-3.797, 5.792, 19.058], [-10.404, 5.774, 19.083], [-0.539, 4.812, 19.796], [-7.08, 4.823, 19.828], [-1.483, 1.724, 19.796], [-8.048, 1.723, 19.842], [-5.607, 0.619, 20.614], [-12.206, 0.616, 20.586], [-2.933, 3.713, 20.582], [-9.527, 3.697, 20.634], [-12.777, 2.852, 21.214], [-6.205, 2.855, 21.216], [-2.356, 5.945, 21.209], [-8.93, 5.932, 21.226], [-4.758, 4.832, 22.017], [-11.342, 4.84, 22.03], [-3.79, 1.752, 22.019], [-10.38, 1.728, 22.03], [-0.525, 0.751, 22.725], [-7.085, 0.752, 22.724], [-1.488, 3.85, 22.718], [-8.047, 3.838, 22.726], [-5.637, 2.736, 23.518], [-12.202, 2.738, 23.531], [-2.927, 5.835, 23.526], [-9.495, 5.825, 23.54], [-12.782, 4.974, 24.165], [-6.224, 4.974, 24.138], [-2.342, 1.889, 24.14], [-8.915, 1.884, 24.142], [-4.762, 0.772, 24.923], [-11.324, 0.774, 24.951], [-3.816, 3.862, 24.912], [-10.384, 3.861, 24.937]]}, "structure_relaxed_in_r2scan": {"lattice_angstrom": [[0.0, 6.18, 0.0], [-13.11, 0.0, 0.0], [-4.153, -1.435, 44.541]], "species": ["Ti", "Ti", "Ti", "Ti", "Si", "Si", "Si", "Si", "Si", "Si", "Si", "Si", "Ti", "Ti", "Ti", "Ti", "Ti", "Ti", "Ti", "Ti", "Al", "Al", "Sb", "Sb", "Al", "Al", "Sb", "Sb", "Sb", "Al", "Al", "Al", "Sb", "Sb", "Sb", "Al", "Sb", "Sb", "Al", "Al", "Al", "Al", "Sb", "Sb", "Al", "Sb", "Al", "Al", "Al", "Sb", "Sb", "Sb", "Al", "Al", "Al", "Sb", "Sb", "Sb", "Al", "Al", "Al", "Sb", "Sb", "Sb", "Al", "Al", "Al", "Sb", "Sb", "Sb", "Al", "Al", "Al", "Sb", "Sb", "Sb", "Al", "Al", "Al", "Sb", "Sb", "Sb", "Al", "Sb", "Sb", "Al", "Al", "Sb", "Al", "Sb", "Al", "Sb", "Sb", "Al", "Sb", "Al", "Al", "Al", "Sb", "Sb", "Sb", "Sb", "Sb", "Al", "Sb", "Al", "Sb", "Al", "Ti", "Ti", "Ti", "Ti", "Ti", "Ti", "Ti", "Ti", "Si", "Si", "Si", "Si", "Si", "Si", "Si", "Si", "Ti", "Ti", "Ti", "Ti", "Ti", "Ti", "Ti", "Ti", "Si", "Si", "Si", "Si", "Si", "Si", "Si", "Si", "Ti", "Ti", "Ti", "Ti", "Ti", "Ti", "Ti", "Ti", "Si", "Si", "Si", "Si", "Si", "Si", "Si", "Si", "Ti", "Ti", "Ti", "Ti"], "cartesian_positions_angstrom": [[-2.905, 4.306, -18.868], [-9.472, 4.319, -18.864], [-10.44, 1.248, -18.855], [-3.887, 1.255, -18.86], [-1.492, 0.127, -18.07], [-11.904, 3.204, -18.077], [-5.344, 3.218, -18.098], [-8.047, 0.122, -18.048], [-4.806, 5.434, -17.499], [-11.373, 5.437, -17.49], [-1.975, 2.351, -17.387], [-8.548, 2.388, -17.391], [-0.619, 4.359, -16.679], [-6.193, 1.244, -16.71], [-12.758, 1.225, -16.662], [-7.121, 4.356, -16.609], [-3.099, 0.346, -16.091], [-3.824, 3.418, -16.127], [-9.689, 0.378, -16.1], [-10.397, 3.473, -16.076], [-8.172, 2.132, -14.836], [-1.532, 2.11, -14.69], [-12.089, 5.281, -14.567], [-5.28, 5.348, -14.54], [-5.503, 2.366, -14.38], [-11.711, 1.96, -14.332], [-2.042, 4.724, -14.249], [-8.594, 4.791, -14.257], [-2.108, 1.423, -12.062], [-13.077, 5.989, -12.001], [-4.434, 0.021, -12.036], [-8.722, 0.069, -12.006], [-6.549, 1.698, -11.968], [-10.992, 1.488, -11.819], [-4.328, 4.619, -9.874], [-2.175, 3.002, -9.898], [-0.014, 4.541, -9.793], [-8.729, 4.696, -9.812], [-6.55, 3.18, -9.762], [-10.894, 3.127, -9.754], [-4.353, 6.163, -7.669], [-0.013, 6.175, -7.664], [-2.194, 1.542, -7.653], [-6.536, 1.545, -7.646], [-8.73, 0.027, -7.621], [-10.921, 1.534, -7.62], [-10.925, 3.09, -5.463], [-6.555, 3.09, -5.463], [-2.185, 3.09, -5.463], [-13.11, 4.635, -5.463], [-8.74, 4.635, -5.463], [-4.37, 4.635, -5.463], [-8.74, 0.0, -3.278], [-4.37, 0.0, -3.278], [-13.11, 0.0, -3.278], [-10.925, 1.545, -3.278], [-6.555, 1.545, -3.278], [-2.185, 1.545, -3.278], [-6.555, 3.09, -1.092], [-2.185, 3.09, -1.092], [-10.925, 3.09, -1.092], [-8.74, 4.635, -1.092], [-4.37, 4.635, -1.092], [0.0, 4.635, -1.092], [-4.37, 0.0, 1.092], [-13.11, 0.0, 1.092], [-8.74, 0.0, 1.092], [-6.555, 1.545, 1.092], [-2.185, 1.545, 1.092], [-10.925, 1.545, 1.092], [-2.185, 3.09, 3.278], [-10.925, 3.09, 3.278], [-6.555, 3.09, 3.278], [-4.37, 4.635, 3.278], [0.0, 4.635, 3.278], [-8.74, 4.635, 3.278], [-13.11, 0.0, 5.463], [-8.74, 0.0, 5.463], [-4.37, 0.0, 5.463], [-2.185, 1.545, 5.463], [-10.925, 1.545, 5.463], [-6.555, 1.545, 5.463], [-2.172, 3.123, 7.615], [-4.39, 4.618, 7.611], [-13.09, 4.622, 7.634], [-10.915, 3.068, 7.665], [-6.588, 3.08, 7.67], [-8.75, 4.65, 7.678], [-4.33, 0.102, 9.688], [-2.127, 1.553, 9.755], [-0.006, 6.15, 9.818], [-10.951, 1.509, 9.852], [-6.57, 1.534, 9.878], [-8.764, 6.161, 9.907], [-4.266, 4.601, 11.697], [-11.166, 3.12, 11.965], [-2.095, 3.048, 11.945], [-6.514, 3.19, 11.987], [-8.847, 4.515, 12.038], [-0.093, 4.801, 12.107], [-3.423, 5.511, 14.344], [-11.995, 2.105, 14.375], [-5.751, 2.408, 14.439], [-9.102, 5.271, 14.575], [-2.135, 1.978, 14.53], [-12.657, 4.835, 14.907], [-8.797, 1.792, 14.91], [-6.325, 4.943, 15.161], [-3.81, 3.595, 16.231], [-4.766, 0.682, 16.299], [-11.132, 0.403, 16.315], [-10.418, 3.656, 16.314], [-1.524, 5.771, 16.769], [-0.524, 2.626, 16.754], [-7.067, 2.717, 16.963], [-8.061, 5.805, 17.002], [-12.303, 4.63, 17.584], [-5.661, 4.713, 17.593], [-2.874, 1.571, 17.64], [-9.457, 1.601, 17.687], [-12.801, 0.703, 18.224], [-2.33, 3.81, 18.237], [-6.214, 0.75, 18.328], [-8.921, 3.821, 18.32], [-4.773, 2.741, 19.069], [-11.355, 2.698, 19.051], [-3.788, 5.795, 19.057], [-10.396, 5.781, 19.072], [-0.527, 4.796, 19.777], [-7.073, 4.814, 19.799], [-1.494, 1.717, 19.803], [-8.058, 1.72, 19.823], [-5.615, 0.614, 20.606], [-12.214, 0.612, 20.57], [-2.932, 3.708, 20.578], [-9.516, 3.696, 20.612], [-12.772, 2.849, 21.216], [-6.207, 2.855, 21.219], [-2.356, 5.938, 21.21], [-8.927, 5.934, 21.216], [-4.772, 4.838, 22.023], [-11.351, 4.844, 22.016], [-3.785, 1.753, 22.007], [-10.37, 1.732, 22.013], [-0.515, 0.748, 22.718], [-7.07, 0.744, 22.722], [-1.5, 3.85, 22.728], [-8.056, 3.848, 22.729], [-5.639, 2.737, 23.517], [-12.202, 2.738, 23.522], [-2.931, 5.835, 23.528], [-9.494, 5.832, 23.527], [-12.774, 4.978, 24.165], [-6.22, 4.975, 24.151], [-2.353, 1.889, 24.146], [-8.914, 1.889, 24.135], [-4.777, 0.781, 24.948], [-11.329, 0.783, 24.958], [-3.813, 3.874, 24.929], [-10.372, 3.877, 24.93]]}}, {"contact_face": "(100)", "contact_strains_percent": [1.1, -1.8], "area_angstrom2": 54.0, "formula": "Al25Sb29Si20Ti24", "electron_barrier_eV": 0.88, "hole_barrier_eV": 0.69, "interface_energy_J_per_m2": 1.28, "rough_electron_barriers_at_the_semiconductors_upper_and_lower_faces_from_the_field_in_its_middle_eV": [0.81, 0.95], "k_mesh": [4, 4, 1], "largest_force_eV_per_angstrom": 0.077, "relaxation_settled": true, "thickest_mixed_layer_angstrom": 0.0, "contact_atoms": 44, "contact_atoms_over_3.6_angstrom_from_the_semiconductors": 30, "structure_from_the_learned_potential": {"lattice_angstrom": [[0.0, 6.18, 0.0], [-8.74, 0.0, 0.0], [3.794, -1.926, 41.331]], "species": ["Si", "Si", "Si", "Si", "Si", "Si", "Ti", "Ti", "Ti", "Ti", "Ti", "Ti", "Sb", "Sb", "Sb", "Al", "Sb", "Sb", "Al", "Sb", "Sb", "Al", "Al", "Sb", "Sb", "Al", "Al", "Al", "Sb", "Sb", "Al", "Al", "Sb", "Sb", "Al", "Al", "Sb", "Sb", "Al", "Al", "Sb", "Sb", "Al", "Al", "Sb", "Sb", "Al", "Al", "Sb", "Sb", "Sb", "Al", "Sb", "Al", "Al", "Al", "Sb", "Sb", "Al", "Sb", "Al", "Sb", "Al", "Sb", "Sb", "Al", "Si", "Si", "Ti", "Ti", "Ti", "Ti", "Ti", "Ti", "Si", "Si", "Si", "Si", "Si", "Si", "Ti", "Ti", "Ti", "Ti", "Ti", "Ti", "Si", "Si", "Si", "Si", "Si", "Si", "Ti", "Ti", "Ti", "Ti", "Ti", "Ti"], "cartesian_positions_angstrom": [[-7.821, 0.721, -16.652], [-1.982, 4.836, -16.646], [-4.905, 2.785, -16.644], [-8.417, 4.698, -16.03], [-5.516, 0.569, -16.019], [-2.621, 2.603, -16.009], [-7.058, 2.706, -15.3], [-4.117, 4.776, -15.261], [-1.192, 0.632, -15.226], [-1.207, 3.742, -14.297], [-7.014, 5.86, -14.221], [-4.169, 1.668, -14.16], [-5.645, 3.791, -13.143], [-2.768, 5.64, -13.006], [-8.398, 1.833, -12.978], [-0.104, 5.326, -12.319], [-2.425, 2.344, -12.157], [-5.682, 0.862, -11.756], [-6.415, 2.952, -9.977], [-4.442, 4.803, -9.903], [-8.632, 4.55, -9.792], [-2.226, 3.277, -9.634], [-8.694, 6.191, -7.659], [-6.544, 1.581, -7.656], [-2.203, 1.505, -7.647], [-4.418, 6.177, -7.621], [-2.185, 3.09, -5.463], [-6.555, 3.09, -5.463], [-4.37, 4.635, -5.463], [0.0, 4.635, -5.463], [0.0, 0.0, -3.278], [-4.37, 0.0, -3.278], [-2.185, 1.545, -3.278], [-6.555, 1.545, -3.278], [-6.555, 3.09, -1.092], [-2.185, 3.09, -1.092], [0.0, 4.635, -1.092], [-4.37, 4.635, -1.092], [-4.37, 0.0, 1.092], [0.0, 0.0, 1.092], [-6.555, 1.545, 1.092], [-2.185, 1.545, 1.092], [-2.185, 3.09, 3.278], [-6.555, 3.09, 3.278], [-4.37, 4.635, 3.278], [0.0, 4.635, 3.278], [0.0, 0.0, 5.463], [-4.37, 0.0, 5.463], [-2.185, 1.545, 5.463], [-6.555, 1.545, 5.463], [-4.376, 4.617, 7.639], [-2.182, 3.093, 7.639], [-8.738, 4.633, 7.648], [-6.565, 3.079, 7.648], [-4.368, 6.185, 9.787], [-0.015, 6.171, 9.824], [-2.192, 1.531, 9.829], [-6.564, 1.519, 9.845], [-6.514, 3.123, 11.965], [-0.011, 4.594, 11.99], [-2.222, 3.084, 11.994], [-4.361, 4.69, 11.992], [-0.365, 5.827, 14.318], [-2.17, 1.692, 14.383], [-6.048, 2.062, 14.417], [-4.503, 5.85, 14.416], [-6.866, 5.848, 15.323], [-1.14, 3.838, 15.508], [-8.364, 1.787, 16.224], [-2.496, 5.852, 16.311], [-5.456, 3.994, 16.333], [-5.428, 0.789, 17.204], [-8.33, 4.916, 17.218], [-2.524, 2.803, 17.276], [-6.969, 2.932, 18.046], [-1.104, 0.851, 18.058], [-4.021, 4.992, 18.107], [-4.658, 2.755, 18.626], [-1.714, 4.8, 18.678], [-7.543, 0.702, 18.651], [-3.233, 0.781, 19.526], [-0.321, 2.815, 19.543], [-6.155, 4.893, 19.535], [-3.243, 3.847, 20.511], [-0.313, 5.92, 20.506], [-6.146, 1.801, 20.499], [-1.723, 1.72, 21.387], [-7.551, 3.781, 21.379], [-4.635, 5.846, 21.378], [-4.029, 1.888, 21.975], [-1.112, 3.951, 21.972], [-6.937, 6.01, 21.972], [-2.515, 5.932, 22.842], [-8.34, 1.809, 22.843], [-5.429, 3.874, 22.836], [-2.513, 2.847, 23.819], [-8.337, 4.897, 23.829], [-5.437, 0.782, 23.828]]}, "structure_relaxed_in_r2scan": {"lattice_angstrom": [[0.0, 6.18, 0.0], [-8.74, 0.0, 0.0], [3.794, -1.916, 41.305]], "species": ["Si", "Si", "Si", "Si", "Si", "Si", "Ti", "Ti", "Ti", "Ti", "Ti", "Ti", "Sb", "Sb", "Sb", "Al", "Sb", "Sb", "Al", "Sb", "Sb", "Al", "Al", "Sb", "Sb", "Al", "Al", "Al", "Sb", "Sb", "Al", "Al", "Sb", "Sb", "Al", "Al", "Sb", "Sb", "Al", "Al", "Sb", "Sb", "Al", "Al", "Sb", "Sb", "Al", "Al", "Sb", "Sb", "Sb", "Al", "Sb", "Al", "Al", "Al", "Sb", "Sb", "Al", "Sb", "Al", "Sb", "Al", "Sb", "Sb", "Al", "Si", "Si", "Ti", "Ti", "Ti", "Ti", "Ti", "Ti", "Si", "Si", "Si", "Si", "Si", "Si", "Ti", "Ti", "Ti", "Ti", "Ti", "Ti", "Si", "Si", "Si", "Si", "Si", "Si", "Ti", "Ti", "Ti", "Ti", "Ti", "Ti"], "cartesian_positions_angstrom": [[-7.809, 0.708, -16.685], [-1.973, 4.825, -16.67], [-4.895, 2.774, -16.687], [-8.428, 4.702, -16.046], [-5.527, 0.584, -16.04], [-2.627, 2.612, -16.032], [-7.057, 2.719, -15.332], [-4.135, 4.788, -15.312], [-1.188, 0.647, -15.275], [-1.196, 3.715, -14.287], [-7.015, 5.851, -14.235], [-4.168, 1.666, -14.176], [-5.639, 3.795, -13.148], [-2.746, 5.617, -13.076], [-8.392, 1.822, -12.976], [-0.062, 5.304, -12.333], [-2.46, 2.242, -12.138], [-5.671, 0.923, -11.767], [-6.413, 2.975, -9.968], [-4.444, 4.811, -9.891], [-8.65, 4.547, -9.793], [-2.237, 3.257, -9.647], [-8.704, 6.191, -7.66], [-6.555, 1.583, -7.654], [-2.208, 1.515, -7.636], [-4.418, 6.186, -7.616], [-2.185, 3.09, -5.463], [-6.555, 3.09, -5.463], [-4.37, 4.635, -5.463], [0.0, 4.635, -5.463], [0.0, 0.0, -3.278], [-4.37, 0.0, -3.278], [-2.185, 1.545, -3.278], [-6.555, 1.545, -3.278], [-6.555, 3.09, -1.092], [-2.185, 3.09, -1.092], [0.0, 4.635, -1.092], [-4.37, 4.635, -1.092], [-4.37, 0.0, 1.092], [0.0, 0.0, 1.092], [-6.555, 1.545, 1.092], [-2.185, 1.545, 1.092], [-2.185, 3.09, 3.278], [-6.555, 3.09, 3.278], [-4.37, 4.635, 3.278], [0.0, 4.635, 3.278], [0.0, 0.0, 5.463], [-4.37, 0.0, 5.463], [-2.185, 1.545, 5.463], [-6.555, 1.545, 5.463], [-4.375, 4.617, 7.628], [-2.181, 3.088, 7.651], [-8.74, 4.631, 7.642], [-6.563, 3.078, 7.658], [-4.366, 6.18, 9.784], [-0.009, 6.162, 9.83], [-2.186, 1.528, 9.834], [-6.565, 1.521, 9.847], [-6.527, 3.109, 11.995], [-0.026, 4.596, 12.003], [-2.234, 3.073, 12.016], [-4.372, 4.68, 11.967], [-0.331, 5.833, 14.355], [-2.175, 1.678, 14.413], [-6.014, 2.071, 14.444], [-4.476, 5.737, 14.443], [-6.83, 5.846, 15.35], [-1.116, 3.828, 15.498], [-8.366, 1.798, 16.227], [-2.481, 5.845, 16.293], [-5.454, 4.004, 16.352], [-5.446, 0.796, 17.253], [-8.341, 4.911, 17.255], [-2.523, 2.831, 17.297], [-6.962, 2.935, 18.056], [-1.104, 0.854, 18.062], [-4.003, 5.01, 18.112], [-4.66, 2.779, 18.647], [-1.722, 4.819, 18.708], [-7.56, 0.719, 18.668], [-3.235, 0.809, 19.517], [-0.329, 2.838, 19.523], [-6.154, 4.918, 19.505], [-3.245, 3.865, 20.534], [-0.316, 5.938, 20.526], [-6.152, 1.82, 20.514], [-1.731, 1.737, 21.37], [-7.557, 3.802, 21.352], [-4.643, 5.859, 21.357], [-4.029, 1.895, 21.966], [-1.112, 3.955, 21.959], [-6.935, 6.02, 21.964], [-2.515, 5.933, 22.785], [-8.334, 1.825, 22.791], [-5.433, 3.878, 22.784], [-2.508, 2.848, 23.812], [-8.333, 4.889, 23.809], [-5.426, 0.774, 23.814]]}}], "notes_on_the_results": {"notes": ["in cell 2 the two interfaces together are rich in the semiconductor's anions, as the search could choose among a face's endings and add atoms; a real contact with fewer to draw on could have another barrier", "the search could add or remove atoms at the chemical potentials given, as if from a reservoir, and the interface energy includes what that gained; had the two crystals been their only source, with pure elements left over, the same cells would give 1.89 J/m², or less if those elements reacted in turn"]}, "run_times": ["structure search with the learned potential PET-MAD, 2 runs (98 to 160 atoms): 492 to 679 s each on 16 vCPUs (AMD EPYC, Intel Xeon).", "r²SCAN relaxation in our DFT code, 2 runs (98 to 160 atoms): 73 to 206 s each on 16 vCPUs (AMD EPYC, Intel Xeon).", "r²SCAN single point in our DFT code (160 atoms): 871 s on 16 vCPUs (AMD EPYC).", "r²SCAN single point in our DFT code (98 atoms): 133 s on 16 vCPUs (AMD EPYC)."]}